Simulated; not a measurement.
{"step": "CNH* → CN* + H*", "face": "RuAl(110)", "about": "Part of a network of reactions for the thermal atomic layer deposition of RuAl on itself. The slab was cut from the crystal at rev-vdW-DF2's lattice (a = 2.993 Å), and is 6.3 Å thick, with its lowest 50% of atoms held and Al and Ru outermost. In rev-vdW-DF2 its surface energy is 42% above that of the lowest face that was tried, (100), at chemical potentials midway between those of the film's equilibria with its two neighbouring solids. In rev-vdW-DF2's tests of this slab with Cl, CO and an adatom, a finer k-mesh than the energies' moved an energy of adsorption by up to 0.007 eV (0.4%), a wider cell (where the site was the same) by 0.01 eV (0.6%), and more held layers by 0.05 eV (2.7%), where the percentages are of those energies' mean size. The clean slab has no moment in rev-vdW-DF2, but r²SCAN+rVV10 has a magnetic state that is 1 meV an atom lower, which isn't used.", "method": "Plane-wave PAW DFT in our DFT code. rev-vdW-DF2 made the structures and vibrations, from starts that learned potentials proposed, and r²SCAN+rVV10, optB88-vdW and RPBE are single points on those structures. optB88-vdW is close kin to rev-vdW-DF2, so their agreement shows little, and RPBE has no dispersion, so it binds large fragments too weakly. A star marks what is adsorbed. Each fragment is alone in its cell on a clean face, where a film that grows is crowded and rough. Energies are electronic, with no zero-point energy unless they say so. The slab is Al32Ru32, with its lowest 32 atoms held, in a cell of 1.01 nm² by 22.5 Å, with a dipole correction. Its k-mesh is 2×2 shifted for structures and 3×3 for energies, which are extrapolated from a Gaussian smearing of 0.2 eV. Each energy had a search for lower electronic states. rev-vdW-DF2's also tested for a magnet, and the other methods have spin only where it found one. Wavenumbers are with the slab held still, so by the reduced mass the stretch of a bond to one of its atoms is too low, by up to about half where that atom is much the lighter. Reactants and products are each at their lowest found, and apart, from runs that aren't among those timed here. Atoms count as bonded within 1.22 times the sum of their covalent radii plus 0.1 Å, and hollows of different stacking aren't told apart.", "search": "The learned potential PET-MAD began 18 scans and 40 guesses with the bonds half made, and refined the lowest, which it also tried at 24 other places. Another learned potential climbed from 32 copies of the lowest tops. DFT tried 2 of the lowest paths, and a lower one may exist. Moves between sites and conformers are taken to be faster than the step. One calculator jumped between all these structures, which is the likely cause of any warning on its trajectory's energy.", "known_errors": ["Against 15 barriers of small molecules on Ru, Rh, Ir and NiAl, derived from measurements (three are those of functionals that match molecular beams, one of them RPBE), the mean absolute error was 0.41 eV (46% of the mean size) in rev-vdW-DF2, 0.50 (55%) in r²SCAN+rVV10, 0.35 (39%) in optB88-vdW and 0.16 (18%) in RPBE. On average rev-vdW-DF2 put the 7 from the gas 0.56 eV (77%) too low, the 5 splittings on the surface 0.29 eV (31%) too low and the 3 recombinations 0.28 eV (22%) too high. In rev-vdW-DF2, 29 differences between them of over 0.2 eV (0.87 on average) were 58% off, and 86% had the right sign. So rev-vdW-DF2 missed our pass mark (0.2 eV and 25%, with differences under 50% off and 85% right in sign). RPBE met it. Trends between faces are barely tested. No measured case had a halogen, a precursor or a large ligand, or was on Mo or a silicide.", "A random 162 steps were searched again on PET-MAD alone, about three times as hard and from another seed. In rev-vdW-DF2 its top was over 0.1 eV lower (about 14% of a typical barrier) in 24, and that much higher in 11. Only 10 of the lower ones were converged saddles that lead to the products, and those were at most 0.5 eV lower.", "As a test of the program alone, VASP made r²SCAN+rVV10 single points on the same structures for 1099 steps of smaller fragments without spin. Its barriers differed from our DFT code's by a mean 0.004 eV (0.6% of their mean size), and by at most 0.03."], "outcome": "The top is a saddle that was converged on DFT's forces, with a negative curvature along its mode. DFT relaxations from its two sides gave the structures before and after it. Those could stop at 0.05 eV/Å, so either may be a shelf and no true minimum.", "top_above_the_reactants_eV": {"rev-vdW-DF2": 0.61, "r²SCAN+rVV10": 0.63, "optB88-vdW": 0.61, "RPBE": 0.58, "range": "0.05 eV, 8% of their mean size (0.02 eV without RPBE)"}, "reaction_energy_eV": {"rev-vdW-DF2": -0.2, "r²SCAN+rVV10": -0.35, "optB88-vdW": -0.19, "RPBE": -0.07, "range": "0.28 eV, 138% of their mean size (0.16 eV without RPBE)", "signs": "agree"}, "rates": {"about": "By transition-state theory, at kT/h over the highest in free energy of the top and the two sides, with no tunnelling, diffusion or count of equivalent paths. Where two fragments meet, a constant is per site, and is to be multiplied by both coverages. The adsorbate's atoms vibrate harmonically on a rigid slab, with imaginary modes and those under 50 cm⁻¹ raised to that, which understates the entropy of what is loosely bound.", "°C": [200, 300, 400], "forward": {"rev-vdW-DF2_zero_point_change_to_the_top_eV": -0.13, "rev-vdW-DF2_prefactor_over_the_top_at_300_°C_per_s": "4.7e+12", "log10_rate_constant_per_s": {"rev-vdW-DF2": [7.5, 8.5, 9.1], "r²SCAN+rVV10": [7.4, 8.3, 9.0], "optB88-vdW": [7.6, 8.5, 9.1], "RPBE": [7.9, 8.7, 9.3], "range": [0.5, 0.4, 0.3], "range_without_RPBE": [0.2, 0.2, 0.1]}}, "backward": {"rev-vdW-DF2_zero_point_change_to_the_top_eV": -0.04, "rev-vdW-DF2_prefactor_over_the_top_at_300_°C_per_s": "2.7e+13", "log10_rate_constant_per_s": {"rev-vdW-DF2": [5.2, 6.7, 7.7], "r²SCAN+rVV10": [3.4, 5.2, 6.5], "optB88-vdW": [5.2, 6.7, 7.8], "RPBE": [6.9, 8.1, 9.0], "range": [3.5, 2.9, 2.5], "range_without_RPBE": [1.8, 1.5, 1.3]}}}, "in_rev-vdW-DF2": {"apart": {"CNH*": "C to 2 Ru; N to 1 Ru", "CN*": "C to 2 Al and 1 Ru; N to 2 Al and 1 Ru", "H*": "H to 2 Ru"}, "along_the_path": {"before": {"eV_against_the_top_on_the_structures_mesh": -0.5, "parting_N2–H3_Å": 1.02, "bonded": "C to 2 Ru"}, "top": {"eV_against_the_top_on_the_structures_mesh": 0.0, "parting_N2–H3_Å": 1.47, "bonded": "C to 2 Ru; N to 1 Ru; H to 1 Ru"}, "after": {"eV_against_the_top_on_the_structures_mesh": -0.76, "parting_N2–H3_Å": 2.62, "bonded": "C to 2 Ru; N to 1 Ru; H to 2 Ru"}}, "at_the_top": {"bonds_to_the_slab_Å": {"C1–Ru(s)": [1.96, 2.18], "N2–Ru(s)": [2.35], "H3–Ru(s)": [1.7]}, "own_bonds_Å": {"C1–N2": 1.23}, "bader_charge_e": -0.64, "bader_charges_e": {"C1": 0.34, "N2": -1.07, "H3": 0.09}, "work_function_eV": {"clean": 4.91, "with_it": 5.26}, "d_band_centre_of_the_bonded_atoms_when_clean_eV": -0.83, "largest_move_of_a_slab_atom_Å": 0.16, "wavenumbers_cm-1": "983i 77 278 289 394 432 447 1673 1706", "structure_Å": "C1 0.00 0.00 1.55; N2 0.53 0.76 2.36; H3 1.31 1.84 1.73; Ru(s) -0.77 -1.08 0.11; Ru(s) 0.95 1.35 0.13"}}, "run_times": ["a search for a fragment's poses with the learned potential PET-MAD (67 atoms): 160 s on 16 vCPUs (Intel Xeon).", "a search for a step's saddles with the learned potential PET-MAD (67 atoms): 711 s on 16 vCPUs (Intel Xeon).", "rev-vdW-DF2 search for a saddle and its ends in our DFT code, with the learned potential PET-MAD choosing the steps (67 atoms): 668 s on 16 vCPUs (Intel Xeon).", "rev-vdW-DF2 relaxation of a slab in our DFT code (64 atoms): 22 s on 16 vCPUs (AMD EPYC).", "rev-vdW-DF2 single point on a slab in our DFT code, with a search for lower electronic states, 3 runs (64 to 67 atoms): 40 to 566 s each on 16 vCPUs (Intel Xeon).", "r²SCAN+rVV10 single point on a slab in our DFT code, with a search for lower electronic states, 2 runs (64 to 67 atoms): 60 to 94 s each on 16 vCPUs (AMD EPYC).", "optB88-vdW single point on a slab in our DFT code, with a search for lower electronic states, 2 runs (64 to 67 atoms): 61 to 145 s each on 16 vCPUs (Intel Xeon).", "RPBE single point on a slab in our DFT code, with a search for lower electronic states, 2 runs (64 to 67 atoms): 22 to 40 s each on 16 vCPUs (Intel Xeon).", "searches for saddles and their ends with a learned potential, and not DFT (67 atoms): 11 s on one shared H100.", "rev-vdW-DF2 force constants of an adsorbate by finite differences in our DFT code (67 atoms): 850 s on 16 vCPUs (Intel Xeon)."]}